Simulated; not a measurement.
{"formula": "La4InSbS9", "space_group": "P4_12_12", "property": "cell", "units": {"volume": "Å³ per atom", "a": "Å", "c": "Å"}, "notes": ["A calculated cell leaves out zero-point and thermal expansion, unless its method names them.", "The starting structure is a measured one from the Crystallography Open Database, with 120 atoms in the primitive cell.", "A method without structure_from relaxed the crystal itself. Its time sums all of its runs on this crystal, with any search of magnetic orders. A method with structure_from starts from that ground state, whose runs its time leaves out, and so does one with relaxed_again_from, which then relaxes the crystal by its own method. Runs on elements and free atoms, which many crystals share, are mostly left out too. Machines differ, so like runs' times can differ severalfold. K-points are counted before symmetry."], "calculated": {"the local density approximation": [{"method": "LDA", "program": "our DFT code", "values": {"volume": 23.52, "a": 10.067, "c": 27.846}, "vCPU_hours": 6.5, "longest_run": "Our DFT code, LDA single point with band energies (120 atoms, 9 k-points, bands at 20 k-points): 7.9 min on 16 vCPUs (AMD EPYC)"}], "GGAs": [{"method": "BLYP", "program": "our DFT code", "values": {"volume": 27.71, "a": 10.716, "c": 28.952}, "vCPU_hours": 6.8, "longest_run": "Our DFT code, BLYP relaxation (120 atoms, 9 k-points, 9 steps): 9.3 min on 16 vCPUs (Intel Xeon)"}, {"method": "PBE", "program": "our DFT code", "values": {"volume": 25.58, "a": 10.388, "c": 28.449}, "vCPU_hours": 3.9, "longest_run": "Our DFT code, PBE single point (120 atoms, 9 k-points, spin-polarised): 3.8 min on 16 vCPUs (AMD EPYC)"}, {"method": "PBEsol", "program": "our DFT code", "values": {"volume": 24.18, "a": 10.17, "c": 28.055}, "vCPU_hours": 5.5, "longest_run": "Our DFT code, PBEsol single point with band energies (120 atoms, 9 k-points, bands at 13 k-points): 4.8 min on 16 vCPUs (AMD EPYC)"}, {"method": "revPBE", "program": "our DFT code", "values": {"volume": 26.39, "a": 10.517, "c": 28.637}, "vCPU_hours": 5.4, "longest_run": "Our DFT code, revPBE relaxation (120 atoms, 9 k-points, 7 steps): 8.0 min on 16 vCPUs (Intel Xeon)"}, {"method": "RPBE", "program": "our DFT code", "values": {"volume": 26.73, "a": 10.569, "c": 28.709}, "vCPU_hours": 4.9, "longest_run": "Our DFT code, RPBE single point (120 atoms, 16 k-points): 5.0 min on 16 vCPUs (Intel Xeon)"}], "GGAs with dispersion forces": [{"method": "PBE+D3", "program": "our DFT code", "values": {"volume": 24.37, "a": 10.191, "c": 28.165}, "vCPU_hours": 5.8, "longest_run": "Our DFT code, PBE+D3 single point with band energies (120 atoms, 9 k-points, bands at 13 k-points): 5.1 min on 16 vCPUs (AMD EPYC)"}, {"method": "revPBE+D3", "program": "our DFT code", "values": {"volume": 23.98, "a": 10.122, "c": 28.079}, "vCPU_hours": 7.6, "longest_run": "Our DFT code, revPBE+D3 relaxation (120 atoms, 9 k-points, 9 steps): 7.5 min on 16 vCPUs (Intel Xeon)"}], "meta-GGAs": [{"method": "r²SCAN", "program": "our DFT code", "values": {"volume": 25.41, "a": 10.36, "c": 28.413}, "vCPU_hours": 6.5, "longest_run": "Our DFT code, r²SCAN single point with band energies (120 atoms, 9 k-points, bands at 17 k-points): 9.7 min on 16 vCPUs (Intel Xeon)"}, {"method": "r²SCAN+D3", "program": "our DFT code", "values": {"volume": 24.9, "a": 10.278, "c": 28.283}, "vCPU_hours": 7.9, "longest_run": "Our DFT code, r²SCAN+D3 single point with band energies (120 atoms, 9 k-points, bands at 13 k-points): 8.6 min on 16 vCPUs (Intel Xeon)"}, {"method": "r²SCAN+D4", "program": "our DFT code", "values": {"volume": 25.06, "a": 10.304, "c": 28.327}, "vCPU_hours": 8.2, "longest_run": "Our DFT code, r²SCAN+D4 single point with band energies (120 atoms, 9 k-points, bands at 12 k-points): 7.5 min on 16 vCPUs (Intel Xeon)"}, {"method": "r²SCAN+rVV10", "program": "our DFT code", "values": {"volume": 24.94, "a": 10.283, "c": 28.308}, "vCPU_hours": 10, "longest_run": "Our DFT code, r²SCAN+rVV10 single point with band energies (120 atoms, 9 k-points, bands at 13 k-points): 14 min on 16 vCPUs (Intel Xeon)"}], "hybrid functionals": [{"method": "B3LYP", "program": "our DFT code", "caution": "Some of these results are doubtful; see the notes after them.", "values": {"volume": 27.21, "a": 10.65, "c": 28.789}, "vCPU_hours": 25, "longest_run": "Our DFT code, B3LYP relaxation (120 atoms, 2 k-points, 11 steps): 26 min on 32 vCPUs (Intel Xeon)", "notes_on_the_results": {"notes": ["Its relaxation moved far from the starting structure, so its bonding may differ from the real crystal's."]}}, {"method": "HSE06", "program": "our DFT code", "values": {"volume": 25.28, "a": 10.355, "c": 28.294}, "vCPU_hours": 13, "longest_run": "Our DFT code, HSE06 single point with band energies (120 atoms, 4 k-points, bands at 1 k-point): 6.1 min on 32 vCPUs (Intel Xeon)"}, {"method": "HSE06+D3", "program": "our DFT code", "values": {"volume": 23.85, "a": 10.121, "c": 27.934}, "vCPU_hours": 17, "longest_run": "Our DFT code, HSE06 single point with band energies (120 atoms, 4 k-points, bands at 2 k-points): 14 min on 32 vCPUs (Intel Xeon)"}, {"method": "HSEsol", "program": "our DFT code", "values": {"volume": 24.39, "a": 10.216, "c": 28.049}, "vCPU_hours": 161, "longest_run": "Our DFT code, HSEsol relaxation (120 atoms, 2 k-points, 8 steps): 3.6 h on 32 vCPUs (AMD EPYC)"}, {"method": "PBE0", "program": "our DFT code", "values": {"volume": 25.26, "a": 10.35, "c": 28.297}, "vCPU_hours": 9.1, "longest_run": "Our DFT code, PBE0 relaxation (120 atoms, 2 k-points, 5 steps): 5.9 min on 32 vCPUs (Intel Xeon)"}, {"method": "r²SCAN0", "program": "our DFT code", "values": {"volume": 25.28, "a": 10.35, "c": 28.319}, "vCPU_hours": 9.9, "longest_run": "Our DFT code, r²SCAN single point with band energies (120 atoms, 9 k-points, bands at 12 k-points): 6.7 min on 16 vCPUs (Intel Xeon)"}, {"method": "r²SCANh", "program": "our DFT code", "values": {"volume": 25.37, "a": 10.36, "c": 28.37}, "vCPU_hours": 13, "longest_run": "Our DFT code, r²SCAN single point with band energies (120 atoms, 9 k-points, bands at 17 k-points): 9.3 min on 16 vCPUs (Intel Xeon)"}]}, "without_a_value": [{"methods": ["SCAN in VASP", "AM05 in VASP", "BEEF-vdW in VASP", "vdW-DF2 in VASP", "rev-vdW-DF2 in VASP", "optB86b-vdW in VASP", "optB88-vdW in VASP", "vdW-DF-cx in VASP", "vdW-DF3-opt2 in VASP", "rVV10 in VASP", "LAK in VASP", "PBEsol in VASP", "r²SCAN in VASP", "r²SCAN in ABINIT", "PBE in VASP", "revTPSS in VASP", "MS2 in VASP"], "why": "It gave no result. It was stopped before it finished."}, {"methods": ["HSE06 in VASP"], "why": "Our set-up doesn't run it: That cell is over our size limit for HSE06, which counts the cell's volume and its electrons."}, {"methods": ["r²SCAN-L in VASP"], "why": "Our set-up doesn't run it."}, {"methods": ["OFR2 in VASP"], "why": "Our set-up doesn't run it."}]}